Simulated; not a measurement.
{"formula": "Sr4ZnGa", "space_group": "P4/mmm", "property": "magnetic moments under pressure", "method": {"name": "r²SCAN+rVV10, from cells of slightly less and more volume with the shape and atoms relaxed, at 0 K", "program": "dft", "known_error": "In our tests of r²SCAN on three strongly magnetic metals, the net moment's fall with pressure was within 12% of the measured one in two of them, but three times too small in YFe₂, and in 29 crystals whose d ln m/d ln V was 1 or more, another meta-GGA found no magnetic order in half, and typically differed by a factor of two in the rest."}, "notes": ["Its molecules, chains or layers are only weakly bound to one another, so the modulus, and any slope per GPa, is rough."], "caution": "Some of these results are doubtful; see the notes after them.", "values": {"log_moment_slope_with_log_volume": null, "hydrostatic_bulk_modulus_GPa": 21.0}, "structure": {"cell": {"a": 3.915, "c": 14.361}, "sites": [["Sr", "2g", 0, 0, 0.3709], ["Sr", "2h", 0.5, 0.5, 0.1301], ["Zn", "1a", 0, 0, 0], ["Ga", "1d", 0.5, 0.5, 0.5]], "relaxed_in": "r²SCAN+rVV10", "starting_structure": "a calculated one from the Alexandria database"}, "ground_state": {"method": "r²SCAN+rVV10", "program": "dft", "energy_above_hull_meV_per_atom": 18, "magnetic_order": "ferromagnetic"}, "notes_on_the_results": {"notes": ["With 2% less and more volume (steps of 0.02 in ln V), and the shape and atoms relaxed, in the same magnetic order, the pressure changes by +0.44 and −0.41 GPa, which is a bulk modulus of 21.0 GPa. Each 1% of volume changes a by 0.29% and c by 0.42%.", "The integral of the spin density's size, which is 0.16 μB per atom, changes by −1.80% when squeezed and by +1.06% when stretched. Those make no single slope, as where the spin state changes. The squeezed side alone gives a d ln m/d ln V of 0.90 and the stretched side 0.53, and neither counts as a result.", "The remaining notes are on the crystal's structure and ground state.", "DFT often gives a metal weak moments that the real one lacks, so this one's may not be real."]}, "run_times": {"this_property": ["r²SCAN+rVV10 relaxation in a fixed cell, 5 runs (6 atoms, 392 k-points, spin-polarised): from 26 s (1 step) to 69 s (3 steps) on 16 vCPUs (Intel Xeon), summing to 3.5 min."]}}